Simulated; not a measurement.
{"formula": "CsAgHfTe3", "space_group": "P2_1/m", "property": "point defect", "of": {"defect": "Ba on Cs's site"}, "method": {"name": "HSE06 supercell at one k-point, with the atoms held where r²SCAN+rVV10 left them after a search in PBEsol, and corrected for its size", "program": "VASP 6.6.1, with our DFT code for the band gap and the permittivities, and pydefect 0.10.1 for the correction"}, "notes": ["Only the nearest neighbours are listed, so longer bonds may be left out.", "A shallow level's depth isn't the hybrid's own, since the model takes its mass and permittivity from the study in r²SCAN.", "The remaining notes are on the crystal's structure and ground state.", "r²SCAN+rVV10 puts Cu's and Ag's filled d levels too high, so such a compound's gap is typically 0.6 to 1.1 eV too narrow, and can close.", "With spin–orbit coupling a gap in r²SCAN+rVV10 is usually too narrow, so it needn't be nearer the real one than the gap without."], "caution": "Some of these results are doubtful; see the notes after them.", "values": {"host_band_gap_eV": 0.77, "stable_charges": [1, 0], "transition_levels": [{"charges": "+1/0", "above_valence_band_eV": 0.73, "below_conduction_band_eV": 0.05, "kind": "shallow donor"}]}, "structure": {"cell": {"a": 9.495, "b": 4.231, "c": 10.968, "beta": 113.51}, "sites": [["Cs", "2e", 0.2496, 0.25, 0.2774], ["Ag", "2e", 0.0723, 0.25, 0.6004], ["Hf", "2e", 0.6935, 0.25, 0.1632], ["Te", "2e", 0.1119, 0.25, 0.8663], ["Te", "2e", 0.5338, 0.25, 0.8705], ["Te", "2e", 0.7472, 0.25, 0.4348]], "relaxed_in": "r²SCAN+rVV10", "starting_structure": "a calculated one, made by putting other elements into a structure from the Materials Project or the Crystallography Open Database and relaxing it with the learned potential PET-OMat"}, "ground_state": {"method": "r²SCAN+rVV10", "program": "our DFT code", "energy_above_hull_meV_per_atom": 0, "magnetic_order": "none"}, "notes_on_the_results": {"notes": ["Charges from +1 to −1 were calculated, in a supercell of 48 atoms whose images lie 11.3 Å apart. There, at one mean-value k-point, away from Γ, VASP relaxed ten defect structures with PBEsol, and then, with r²SCAN+rVV10, the best at each charge that the defect held. A relaxation stops, often at its first step in the second functional, once it is predicted to gain under 4 meV more in the first or 8 meV in the second, and that gain is counted. One that runs out of steps may have up to 50 meV left. The size correction (after Kumagai and Oba) uses a static permittivity of 8 to 24 by axis, from our DFT code's perturbation theory with r²SCAN. That functional gives this crystal a direct gap of only 0.49 eV, so the permittivity is a rough one, from a coarse k-mesh that avoids the points of high symmetry.", "VASP then ran HSE06 on two of the defect's structures and on the perfect cell, with the atoms held. Those are the states that were stable in r²SCAN or might become so, and the hybrid hasn't tested any other charge. The valence-band top is the perfect cell's highest level, moved by r²SCAN's step from its k-point to the true top, and the gap of 0.8 eV is HSE06's by our DFT code. These values leave out spin–orbit coupling, which narrows the ground state's gap by 0.13 eV.", "As the Fermi level rises through the gap, the defect's charge goes from +1 to 0. (+1/0) is shallow: no deeper state of its electron was found, and a hydrogen-like model with a calculated band mass of 0.61 free-electron masses binds it by roughly 0.046 eV. No negative state was found to be stable in the gap.", "Counting from the valence-band top, the study from r²SCAN+rVV10's energies, in the same gap, has (+1/0) shallow, about 0.046 eV from the conduction-band bottom by a hydrogen-like model.", "At a charge of +1, it has 8 Te at 3.62 to 4.43 Å, 3 Ag at 4.16 to 4.31 Å and 2 Cs at 4.42 Å, where Cs had 8 Te at 3.74 to 4.34 Å, 2 Cs at 4.23 Å and 3 Ag at 4.35 to 4.49 Å.", "In HSE06 some of the charge is in a band at a charge of 0, so that state is left out.", "At a charge of −1 the extra electrons spread widely from each of the search's usual starting structures that settled in PBEsol, whose conduction band lies too low. A DX centre isn't ruled out.", "These further numbers aren't settled. A state at a charge of 0 isn't counted, since some of the charge is in a band. If it is counted, then by HSE06's own states, at +1 and 0, (+1/0) lies 0.12 eV inside the conduction band. The energy of so spread an electron depends on the cell. At its one k-point, the perfect crystal's lowest empty level lies 0.46 eV above the conduction-band bottom, and the electron gains up to 0.08 eV by exchange with itself."], "on_the_method": {"known_error": "Twenty donors' levels were 0.13 eV from measured ones on average, but the eight deeper than 0.1 eV were 0.3 off and the worst 1.2."}}, "run_times": {"this_property": ["Our DFT code, r²SCAN single point (12 atoms, 24 k-points): 13 s on 4 vCPUs (Intel Xeon).", "Our DFT code, r²SCAN single point (12 atoms, 120 k-points): 12 s on 16 vCPUs (Intel Xeon).", "Our DFT code, r²SCAN single point with band energies (12 atoms, 60 k-points, bands at 118 k-points): 37 s on 16 vCPUs (Intel Xeon).", "Our DFT code, r²SCAN single point with band energies, 2 runs (12 atoms): 26 s (48 k-points, bands at 4 k-points) and 41 s (60 k-points, bands at 21 k-points) on 4 vCPUs (Intel Xeon).", "Our DFT code, HSE06 single point, 2 runs (12 atoms, 48 k-points): 2.1 to 2.3 min each on 32 vCPUs (Intel Xeon).", "Our DFT code, r²SCAN DFPT permittivity and Born charges with their ground state (12 atoms, 30 k-points): 3.0 min on 16 vCPUs (AMD EPYC).", "Our DFT code, r²SCAN DFPT Γ-point phonons with their ground state (12 atoms, 30 k-points): 29 min on 16 vCPUs (Intel Xeon).", "pydefect, finite-size charge corrections, 10 runs: 2 to 3 s each on 4 vCPUs (Intel Xeon), summing to 21 s.", "Its runs, timed or not, include those on the perfect crystal, and the semilocal search for the defect's structures."]}}